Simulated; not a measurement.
{"title": "SnH₄(g) + H* → SnH₃* + H₂(g), at a surface Si atom that is rebonded to a step on H-covered Si(001)-2×1 with rebonded SB steps", "sort": "exchange with a surface group", "process": "epitaxy on Si from the vapour, or its doping, pretreatment or contamination", "equation": "SnH₄(g) + H* → SnH₃* + H₂(g)", "surface": "H-covered Si(001)-2×1 with rebonded SB steps: a strip of the top layer, three dimers long, that repeats every eight surface spacings. The steps cross its dimer rows, and the lower terrace's first atoms are bonded to their edges. Each dangling bond bears H. The site is a surface Si atom that is rebonded to a step. In the equation, * marks a group on the surface.", "molecules": ["stannane"], "series": [{"series": "exchange with a surface group, as the face changes (reaction: SnH₄(g) + H* → SnH₃* + H₂(g); crystal: Si; cover of the other sites: H)", "what_changes": "the face", "here": "(001)-2×1 with rebonded SB steps, at a surface Si atom that is rebonded to a step"}, {"series": "exchange with a surface group, as the reaction changes (crystal: Si; face: (001)-2×1 with rebonded SB steps; cover of the other sites: H; at a surface Si atom that is rebonded to a step)", "what_changes": "the reaction", "here": "SnH₄(g) + H* → SnH₃* + H₂(g)"}], "method": {"slab": "The slab has 7 atomic layers, and was built at the bulk's r²SCAN+rVV10 lattice constants. Its lowest two layers are held, as is the underside's ending of H. The top's reconstruction and cover were chosen, and weren't tested against others. For this record DFT relaxed all but the 128 held atoms of the slab's 296 (Si₂₀₄H₉₂), in a periodic cell of 15.37 by 30.75 Å at 90° (4.73 nm²) that is 25 Å high.", "dft": "Plane-wave PAW DFT in our DFT code, with a cutoff of 510 eV (around which the plane waves fade out), the single k-point (0.25, 0.25), Gaussian smearing of 0.02 eV and a dipole correction. Each gas is one molecule in a box, at the same cutoff. Structures were converged on r²SCAN+rVV10's own forces, to 0.03 eV/Å unless a doubt says otherwise, by our optimiser, in which a learned potential only chooses the next point. Each energy is then a single point with a search for lower electronic states, magnetic ones included. The values in HSE06-D3(BJ), rev-vdW-DF2 and RPBE are such single points on r²SCAN+rVV10's structures, and not those methods' own minima or saddles. RPBE has no dispersion term, so can put a state that dispersion binds, as it does a large adsorbed molecule, far too high.", "search": "Paths were searched with the potential PET-MAD (PET-MAD-S 1.6, learned from r²SCAN without spin), with D3(BJ) added. From 2 choices of reacting atoms it relaxed 112 poses with the bonds half made, tried to climb from 22 of them to saddles, and drove the bonds from 10 other starts, and found 7 paths, repeats included. The choices were of these sorts: the two bonds swap partners; the molecule's Sn atom gives one of its own H atoms to the leaving group, and takes the surface's. 2 of the lowest paths were then tried in DFT. The record gives one that runs downhill from the gas if there is one, and otherwise the lowest, preferring those without side reactions. Each saddle has a negative curvature in DFT, and was followed down on both sides. A lower path, or another reaction altogether, may exist. Any barrier between the gas and the path's start wasn't searched for in DFT.", "clusters": "A value “on a cluster” is the slab's in HSE06-D3(BJ), plus the named method's less HSE06-D3(BJ)'s on H16Si5Sn, which is cut from each structure around the reacting atoms, with H on its 10 cut bonds. A gas is its own cluster. Those runs are our DFT code's, all-electron and scalar-relativistic, with the functionals in x2c-TZVPPall with added diffuse functions, and with no counterpoise correction. CCSD(T) is on restricted Hartree–Fock orbitals, with a frozen core and frozen natural orbitals, in x2c-TZVPPall, and MP2 adds the step to x2c-QZVPPall with diffuse functions, without extrapolating. Whatever the cluster leaves out, such as most of a molecule's binding by dispersion, stays the hybrid's. As a test of the cut, the change from r²SCAN+rVV10 to HSE06-D3(BJ) in the barrier differs by 0.07 eV between cluster and slab, or 3% of that value.", "zero_point_terms": "They are harmonic, from the vibrations of 10 atoms at and around the reacting bonds, with all the others held. Each is for r²SCAN+rVV10's own states, and needn't suit a method whose value is between others.", "warnings": "The optimiser's points go through the program's interface for dynamics, which can warn of a trajectory's energy whenever the search jumps to an unrelated structure. A real change of electronic state at a given structure shows against its single point, and is then listed as a doubt."}, "known_errors": ["This sort of step hasn't been checked against measurements. Where 17 of our saddles' energies from the gas were set against experiments, mostly for small molecules on silicon and metals, r²SCAN+rVV10 was off by 0.38 eV on average (70% of their mean size), and too low in 16. On the same structures the error was 0.30 eV (55%) in rev-vdW-DF2, 0.28 eV (51%) in RPBE.", "In 94 random steps of this kind, a second search with two to four times the tries found a path more than 0.1 eV lower, or one with no barrier, in 6, where barriers averaged 1.0 eV. Six slower ones hadn't ended, and neither search can find a mechanism that wasn't among its routes.", "On our structures, mostly of non-metals, VASP's single points repeated 133 of r²SCAN+rVV10's barriers to 0.008 eV on average (1% of their mean size), and 159 reaction energies to 0.012 eV (1%). A finer k-mesh moved such values by under 0.01 eV on average (under 1%), and by 0.17 eV at most.", "Energies are electronic ones, extrapolated to no smearing, with no zero-point, thermal or entropy terms and no spin–orbit coupling. They hold for this slab and coverage, and the slab's size wasn't varied for this case."], "doubts": ["Some of these results are doubtful; see the notes after them."], "reacting_bonds": {"site_and_mechanism": "the two bonds swap partners", "bonds_to_form": ["Sn297–Si23", "H298–H295"], "bonds_to_break": ["Sn297–H298", "Si23–H295"]}, "outcome": "One saddle was found on the path.", "values": [{"quantity": "barrier", "definition": "The energy of the saddle less that of the path's start.", "eV": {"r²SCAN+rVV10": 2.25, "CCSD(T) on a cluster": 2.53, "HSE06-D3(BJ)": 2.21, "rev-vdW-DF2": 2.05, "RPBE": 2.1, "ωB97M-V on a cluster": 2.55}, "agreement": "The slab's 3 methods with dispersion span 0.20 eV, or 9% of r²SCAN+rVV10's value.", "zero_point_term_to_add_eV": {"r²SCAN+rVV10": -0.02}}, {"quantity": "saddle's energy from the gas", "definition": "The energy of the saddle less that of the reactants apart. It's negative where the saddle lies below the gas's level.", "eV": {"r²SCAN+rVV10": 2.0, "CCSD(T) on a cluster": 2.2, "HSE06-D3(BJ)": 1.84, "rev-vdW-DF2": 1.81, "RPBE": 2.25, "ωB97M-V on a cluster": 2.2}, "agreement": "The slab's 3 methods with dispersion agree on the sign, and span 0.19 eV, or 9% of r²SCAN+rVV10's value. RPBE, without dispersion, has the same sign as r²SCAN+rVV10.", "zero_point_term_to_add_eV": {"r²SCAN+rVV10": 0.01}}, {"quantity": "reverse barrier", "definition": "The energy of the saddle less that of the path's end.", "eV": {"r²SCAN+rVV10": 2.48, "CCSD(T) on a cluster": 2.77, "HSE06-D3(BJ)": 2.48, "rev-vdW-DF2": 2.33, "RPBE": 2.49, "ωB97M-V on a cluster": 2.7}, "agreement": "The slab's 3 methods with dispersion span 0.15 eV, or 6% of r²SCAN+rVV10's value.", "zero_point_term_to_add_eV": {"r²SCAN+rVV10": 0.06}}, {"quantity": "largest rise", "definition": "Each method's own largest rise from one state to a later one, between the reactants and the products, among the states that it calculated. In r²SCAN+rVV10 it's from the path's start to the saddle.", "eV": {"r²SCAN+rVV10": 2.25, "CCSD(T) on a cluster": 2.53, "HSE06-D3(BJ)": 2.21, "rev-vdW-DF2": 2.05, "RPBE": 2.25, "ωB97M-V on a cluster": 2.55}, "agreement": "The slab's 3 methods with dispersion span 0.20 eV, or 9% of r²SCAN+rVV10's value.", "zero_point_term_to_add_eV": {"r²SCAN+rVV10": -0.02}}, {"quantity": "adsorption energy", "definition": "The energy of the path's start less that of the reactants apart. It's negative where the gas binds, before it reacts. Only places near the reacting sites were searched.", "eV": {"r²SCAN+rVV10": -0.25, "CCSD(T) on a cluster": -0.33, "HSE06-D3(BJ)": -0.37, "rev-vdW-DF2": -0.25, "RPBE": 0.14, "ωB97M-V on a cluster": -0.35}, "agreement": "The slab's 3 methods with dispersion agree on the sign, and span 0.12 eV, or 48% of r²SCAN+rVV10's value. RPBE, without dispersion, has the opposite sign to r²SCAN+rVV10.", "zero_point_term_to_add_eV": {"r²SCAN+rVV10": 0.02}}, {"quantity": "reaction energy", "definition": "The energy of the products apart less that of the reactants apart. It's negative where the step releases energy. The surface after was relaxed from this path's end, and may not be in its lowest form.", "eV": {"r²SCAN+rVV10": -0.47, "CCSD(T) on a cluster": -0.54, "HSE06-D3(BJ)": -0.6, "rev-vdW-DF2": -0.5, "RPBE": -0.24, "ωB97M-V on a cluster": -0.47}, "agreement": "The slab's 3 methods with dispersion agree on the sign, and span 0.13 eV, or 28% of r²SCAN+rVV10's value. RPBE, without dispersion, has the same sign as r²SCAN+rVV10.", "zero_point_term_to_add_eV": {"r²SCAN+rVV10": -0.09}}, {"quantity": "reaction energy before anything leaves", "definition": "The energy of the path's end less that of the reactants apart.", "eV": {"r²SCAN+rVV10": -0.48, "CCSD(T) on a cluster": -0.57, "HSE06-D3(BJ)": -0.63, "rev-vdW-DF2": -0.53, "RPBE": -0.24, "ωB97M-V on a cluster": -0.5}, "agreement": "The slab's 3 methods with dispersion agree on the sign, and span 0.15 eV, or 31% of r²SCAN+rVV10's value. RPBE, without dispersion, has the same sign as r²SCAN+rVV10.", "zero_point_term_to_add_eV": {"r²SCAN+rVV10": -0.06}}, {"quantity": "desorption energy of what leaves", "definition": "The energy of the products apart less that of the path's end. It includes the surface's relaxation afterwards, and no barrier to it was searched for.", "eV": {"r²SCAN+rVV10": 0.01, "CCSD(T) on a cluster": 0.03, "HSE06-D3(BJ)": 0.04, "rev-vdW-DF2": 0.03, "RPBE": 0.0, "ωB97M-V on a cluster": 0.03}, "agreement": "The slab's 3 methods with dispersion agree on the sign, and span 0.03 eV.", "zero_point_term_to_add_eV": {"r²SCAN+rVV10": -0.03}}], "rate_constants": {"about": "log₁₀ of rates in s⁻¹ over one saddle at one site, by harmonic transition-state theory. Each takes its method's energies, and r²SCAN+rVV10's quantum vibrations of the atoms that the zero-point terms cover, with those under 50 cm⁻¹ raised to that. The spread is that of the methods with dispersion. It isn't the whole error, since tunnelling, other paths, anharmonic motion and the other atoms' entropy are left out. None is given where a barrier is too low for the theory, or from a molecule that the method binds by under 3kT. They haven't been checked against measurements, and aren't rates of growth or etching.", "tables": [{"of": "From the gas over the saddle. It's for a free site and an ideal gas at 1 Torr, and holds while adsorbed molecules mostly desorb again. None is given where they would mostly fill the site.", "rates": [{"celsius": 400, "log10_per_second": {"r²SCAN+rVV10": -12.2, "CCSD(T) on a cluster": -13.7, "HSE06-D3(BJ)": -11.1, "rev-vdW-DF2": -10.8, "RPBE": -14.1, "ωB97M-V on a cluster": -13.7}, "spread_in_decades": 2.9}, {"celsius": 600, "log10_per_second": {"r²SCAN+rVV10": -8.5, "CCSD(T) on a cluster": -9.7, "HSE06-D3(BJ)": -7.7, "rev-vdW-DF2": -7.4, "RPBE": -10.0, "ωB97M-V on a cluster": -9.7}, "spread_in_decades": 2.3}, {"celsius": 800, "log10_per_second": {"r²SCAN+rVV10": -6.2, "CCSD(T) on a cluster": -7.2, "HSE06-D3(BJ)": -5.5, "rev-vdW-DF2": -5.3, "RPBE": -7.4, "ωB97M-V on a cluster": -7.1}, "spread_in_decades": 1.9}, {"celsius": 1000, "log10_per_second": {"r²SCAN+rVV10": -4.6, "CCSD(T) on a cluster": -5.4, "HSE06-D3(BJ)": -3.9, "rev-vdW-DF2": -3.8, "RPBE": -5.5, "ωB97M-V on a cluster": -5.3}, "spread_in_decades": 1.6}]}, {"of": "From the path's start over the saddle. The molecule can desorb instead, so this doesn't rank gases by how readily they react.", "rates": [{"celsius": 400, "log10_per_second": {"r²SCAN+rVV10": -4.4, "CCSD(T) on a cluster": -6.5, "HSE06-D3(BJ)": -4.1, "rev-vdW-DF2": -2.9, "RPBE": null, "ωB97M-V on a cluster": -6.6}, "spread_in_decades": 3.7}, {"celsius": 600, "log10_per_second": {"r²SCAN+rVV10": -0.5, "CCSD(T) on a cluster": -2.1, "HSE06-D3(BJ)": -0.3, "rev-vdW-DF2": null, "RPBE": null, "ωB97M-V on a cluster": -2.2}}, {"celsius": 800, "log10_per_second": {"r²SCAN+rVV10": null, "CCSD(T) on a cluster": 0.6, "HSE06-D3(BJ)": 2.1, "rev-vdW-DF2": null, "RPBE": null, "ωB97M-V on a cluster": 0.6}}, {"celsius": 1000, "log10_per_second": {"r²SCAN+rVV10": null, "CCSD(T) on a cluster": null, "HSE06-D3(BJ)": 3.8, "rev-vdW-DF2": null, "RPBE": null, "ωB97M-V on a cluster": null}}]}]}, "states": {"about": "All of these are r²SCAN+rVV10's, unless a key names another method. An atom's number is its place in the cell, and a bonded neighbour is any atom within about 1.3 times the sum of the covalent radii, which at a saddle can be a mere contact. Energies count from the surface before the step, with any arriving gas far away. An imaginary wavenumber is from DFT's curvature along a direction that the optimiser's model gave, so its size is a lower limit. Stiff vibrations are the harmonic ones above 1300 cm⁻¹, of the atoms around the reacting bonds alone. Bader's charges are left out where their basins were doubtful, and on a slab with covalent bonds between like atoms, where their signs can mislead. Löwdin's are on another scale, and are too positive by the electrons that their orbitals miss, as their mean shows. A slab's gap and edges are those of the whole thin slab at its k-points, surface states and underside included, so they aren't the material's own. Those points omit Γ, so they can overstate even the slab's gap, and serve only to compare states. Where a molecule has no bound empty level, its LUMO is a state of its box. The dipole is the whole cell's, and is positive where its positive end is on top.", "in_order": [{"state": "the surface before the step", "is": "a minimum", "lengths_Å": {"Si23–H295": 1.49}, "stiff_vibrations_per_cm": [2156], "bonded_neighbours_Å": {"Si23": "H295 1.49, Si55 2.38, Si54 2.40, Si27 2.50", "H295": "Si23 1.49"}, "loewdin_charges_e": {"Si23": 0.17, "H295": -0.04, "mean of all atoms": 0.04}, "gap_eV": {"r²SCAN+rVV10": 1.42, "HSE06-D3(BJ)": 1.85}, "band_edges_from_the_vacuum_eV": {"r²SCAN+rVV10": {"highest_filled": -5.29, "lowest_empty": -3.87}, "HSE06-D3(BJ)": {"highest_filled": -5.52, "lowest_empty": -3.67}}, "dipole_e_Å": 0.47}, {"state": "the arriving gas", "is": "a molecule of SnH₄", "lengths_Å": {"Sn297–H298": 1.7}, "stiff_vibrations_per_cm": [1944, 1950, 1950, 1950], "bonded_neighbours_Å": {"Sn297": "H298 1.70, H300 1.70, H301 1.71, H299 1.71", "H298": "Sn297 1.70"}, "loewdin_charges_e": {"Sn297": 0.6, "H298": -0.1, "mean of all atoms": 0.04}, "homo_lumo_gap_eV": {"r²SCAN+rVV10": 7.91, "HSE06-D3(BJ)": 8.1}}, {"state": "the path's start", "is": "a minimum", "energy_eV": -0.25, "lengths_Å": {"Sn297–Si23": 4.18, "H298–H295": 2.97, "Sn297–H298": 1.71, "Si23–H295": 1.49}, "stiff_vibrations_per_cm": [1902, 1934, 1939, 1943, 2146], "bonded_neighbours_Å": {"Si23": "H295 1.49, Si55 2.38, Si54 2.40, Si27 2.50", "H295": "Si23 1.49", "Sn297": "H299 1.71, H298 1.71, H301 1.71, H300 1.71", "H298": "Sn297 1.71"}, "loewdin_charges_e": {"Si23": 0.17, "H295": -0.06, "Sn297": 0.58, "H298": -0.1, "mean of all atoms": 0.04}, "gap_eV": {"r²SCAN+rVV10": 1.42, "HSE06-D3(BJ)": 1.85}, "dipole_e_Å": 0.5}, {"state": "the saddle", "is": "a saddle", "energy_eV": 2.0, "lengths_Å": {"Sn297–Si23": 3.61, "H298–H295": 0.8, "Sn297–H298": 2.38, "Si23–H295": 2.37}, "angles_deg": {"H298–Sn297–Si23": 59, "H295–Si23–Sn297": 45, "Sn297–H298–H295": 94, "Si23–H295–H298": 161}, "imaginary_wavenumber_per_cm": 291, "stiff_vibrations_per_cm": [1897, 1976, 2016, 3288], "bonded_neighbours_Å": {"Si23": "Si55 2.41, Si54 2.43, Si27 2.56", "H295": "H298 0.80", "Sn297": "H301 1.69, H300 1.69, H299 1.71, H290 1.99", "H298": "H295 0.80"}, "loewdin_charges_e": {"Si23": -0.19, "H295": 0.05, "Sn297": 0.75, "H298": -0.03, "mean of all atoms": 0.04}, "gap_eV": {"r²SCAN+rVV10": 1.04, "HSE06-D3(BJ)": 1.41}, "dipole_e_Å": 0.88, "other_bonds_since_the_reactants": "H290–Sn297 formed"}, {"state": "the path's end", "is": "a minimum", "energy_eV": -0.48, "lengths_Å": {"Sn297–Si23": 2.57, "H298–H295": 0.74, "Sn297–H298": 4.24, "Si23–H295": 5.89}, "stiff_vibrations_per_cm": [1897, 1909, 1912, 4420], "bonded_neighbours_Å": {"Si23": "Si55 2.39, Si54 2.40, Si27 2.51, Sn297 2.57", "H295": "H298 0.74", "Sn297": "H300 1.71, H299 1.71, H301 1.71, Si23 2.57", "H298": "H295 0.74"}, "loewdin_charges_e": {"Si23": -0.02, "H295": 0.04, "Sn297": 0.47, "H298": 0.04, "mean of all atoms": 0.04}, "gap_eV": {"r²SCAN+rVV10": 1.42, "HSE06-D3(BJ)": 1.85}, "dipole_e_Å": 0.44}, {"state": "the surface after the step", "is": "a minimum", "lengths_Å": {"Sn297–Si23": 2.57}, "stiff_vibrations_per_cm": [1896, 1907, 1911], "bonded_neighbours_Å": {"Si23": "Si55 2.39, Si54 2.40, Si27 2.51, Sn297 2.57", "Sn297": "H299 1.71, H300 1.71, H301 1.71, Si23 2.57"}, "loewdin_charges_e": {"Si23": -0.02, "Sn297": 0.47, "mean of all atoms": 0.04}, "gap_eV": {"r²SCAN+rVV10": 1.42, "HSE06-D3(BJ)": 1.85}, "band_edges_from_the_vacuum_eV": {"r²SCAN+rVV10": {"highest_filled": -5.3, "lowest_empty": -3.88}, "HSE06-D3(BJ)": {"highest_filled": -5.54, "lowest_empty": -3.68}}, "dipole_e_Å": 0.44}, {"state": "the leaving gas", "is": "a molecule of H₂", "lengths_Å": {"H298–H295": 0.74}, "stiff_vibrations_per_cm": [4427], "bonded_neighbours_Å": {"H295": "H298 0.74", "H298": "H295 0.74"}, "loewdin_charges_e": {"H295": 0.04, "H298": 0.04, "mean of all atoms": 0.04}, "homo_lumo_gap_eV": {"r²SCAN+rVV10": 10.91, "HSE06-D3(BJ)": 11.49}}]}, "structures": {"about": "Positions in Å of the reacting groups and the atoms that hold them, with the vacuum along +z. The slab is periodic in its plane, so two bonded atoms may be printed a cell apart. The minima and saddles are r²SCAN+rVV10's.", "the path's start": "Si23 7.71 10.64 13.73; Si27 7.75 13.13 13.56; Si54 5.76 9.88 12.56; Si55 9.61 9.85 12.52; H290 3.80 10.15 15.15; H295 7.72 10.14 15.14; Sn297 6.46 12.18 17.40; H298 8.16 12.22 17.21; H299 5.97 13.35 18.54; H300 5.73 12.53 15.89; H301 5.97 10.62 17.92", "the saddle": "Si23 7.73 10.55 13.98; Si27 7.76 13.08 13.59; Si54 5.87 9.89 12.56; Si55 9.55 9.86 12.56; H290 3.76 10.14 15.07; H295 7.75 9.90 16.26; Sn297 5.18 9.85 16.44; H298 7.49 9.73 17.00; H299 4.00 9.67 17.67; H300 5.81 11.40 16.23; H301 5.73 8.41 15.74", "the path's end": "Si23 7.72 10.63 13.74; Si27 7.75 13.13 13.56; Si54 5.77 9.88 12.56; Si55 9.61 9.85 12.51; H290 3.80 10.14 15.15; H295 11.65 9.05 17.82; Sn297 7.86 9.75 16.16; H298 11.47 9.52 18.37; H299 6.31 9.59 16.86; H300 8.78 10.83 17.12; H301 8.63 8.22 16.18"}, "notes_on_the_results": {"doubts": ["Another proposed path, which might be lower, came to nothing in DFT. It reacted in another way first."]}, "run_times": ["relaxations with the learned potential PET-MAD and D3(BJ) (296 atoms): 41 s on 8 vCPUs (AMD EPYC).", "search for the step's paths with the learned potential PET-MAD and D3(BJ) (301 atoms): 9,639 s on 16 vCPUs (AMD EPYC).", "r²SCAN+rVV10 relaxation in our DFT code, with the learned potential PET-MAD choosing the steps, 5 runs (296 to 301 atoms): 129 to 569 s each on 16 vCPUs (AMD EPYC, Intel Xeon).", "a run of our DFT code that needed more memory, 10 runs (296 to 301 atoms): 168 to 382 s each on 16 vCPUs (AMD EPYC).", "r²SCAN+rVV10 single point in our DFT code, with a search for lower electronic states, 8 runs (296 to 301 atoms): 204 to 294 s each on 32 vCPUs (AMD EPYC, Intel Xeon).", "r²SCAN+rVV10 relaxation of a molecule in our DFT code, with the learned potential PET-MAD choosing the steps, 2 runs (2 to 5 atoms): 16 to 20 s each on 8 vCPUs (AMD EPYC, Intel Xeon).", "r²SCAN+rVV10 single point of a molecule in our DFT code, with a search for lower electronic states, 2 runs (2 to 5 atoms): 17 to 35 s each on 8 vCPUs (AMD EPYC, Intel Xeon).", "r²SCAN+rVV10 search for saddles and their ends in our DFT code, with the learned potential PET-MAD choosing the steps (301 atoms): 7,577 s on 16 vCPUs (AMD EPYC).", "rev-vdW-DF2 single point of a molecule in our DFT code, with a search for lower electronic states, 2 runs (2 to 5 atoms): 12 to 15 s each on 8 vCPUs (AMD EPYC).", "RPBE single point of a molecule in our DFT code, with a search for lower electronic states, 2 runs (2 to 5 atoms): 8 to 13 s each on 8 vCPUs (AMD EPYC, Intel Xeon).", "HSE06-D3(BJ) single point of a molecule in our DFT code, with a search for lower electronic states, 2 runs (2 to 5 atoms): 15 s each on 8 vCPUs (AMD EPYC).", "rev-vdW-DF2 single point in our DFT code, with a search for lower electronic states (296 atoms): 148 s on 32 vCPUs (AMD EPYC).", "RPBE single point in our DFT code, with a search for lower electronic states (296 atoms): 235 s on 16 vCPUs (AMD EPYC).", "HSE06-D3(BJ) single point in our DFT code, with a search for lower electronic states (296 atoms): 47 s on one H200.", "rev-vdW-DF2 single points on 4 structures in our DFT code, with a search for lower electronic states (301 atoms): 2,336 s on 32 vCPUs (Intel Xeon).", "RPBE single points on 4 structures in our DFT code, with a search for lower electronic states (301 atoms): 1,030 s on 16 vCPUs (Intel Xeon).", "HSE06-D3(BJ) single points on 4 structures in our DFT code, with a search for lower electronic states (301 atoms): 175 s on one H200.", "r²SCAN+rVV10 force constants by finite differences in our DFT code, 5 runs (296 to 301 atoms): 1,443 to 3,774 s each on 16 vCPUs (AMD EPYC).", "r²SCAN+rVV10 force constants by finite differences in our DFT code, 2 runs (2 to 5 atoms): 33 to 55 s each on 8 vCPUs (AMD EPYC).", "single points of a molecule or a capped cluster in HSE06-D3(BJ), ωB97M-V, r²SCAN+rVV10, in a triple-zeta basis, in our DFT code, 7 runs (2 to 22 atoms): 5 to 23 s each on 8 vCPUs (AMD EPYC).", "CCSD(T) of a molecule or a capped cluster in a triple-zeta basis, with MP2 in a quadruple-zeta one, in our DFT code, 3 runs (2 to 17 atoms): 6 to 96 s each on 8 vCPUs (AMD EPYC).", "CCSD(T) of a molecule or a capped cluster in a triple-zeta basis, with MP2 in a quadruple-zeta one, in our DFT code, 4 runs (20 to 22 atoms): 124 to 171 s each on 16 vCPUs (AMD EPYC)."]}